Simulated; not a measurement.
{"property": "how strain changes a hop's barrier", "host": "rhombohedral LaAlO3", "formula": "LaAlO3", "defect": "an interstitial Co", "symbol": "Co_i", "method": "Plane-wave PAW DFT, in a supercell of 160 sites with one k-point away from Γ, Gaussian smearing of 0.01 eV and no symmetry, at 0 K and without vibrations, dispersion or spin–orbit coupling. The starts are the lowest form and the highest saddle of the lowest path for long-range travel that a search with elastic bands had found in r²SCAN, without strain and with an older build. r²SCAN relaxed the atoms to 0.005 eV/Å without strain, and to 0.01 at each strain of the series. The saddle, to twice those forces, came from a minimum-mode search that tested its curvature and order once but not its ends, and was mostly followed by relaxations across that mode and our own Newton steps along it. HSE06 and PBEsol each moved the atoms again, without strain. Each method has its own lattice and elastic constants, and its cutoff's middle is 570 eV in r²SCAN, 510 eV in HSE06 and 510 eV in PBEsol. Each relaxed cell was searched for lower electronic states, with an open shell's net spin held. A strained one starts from the unstrained structure and magnetic order, so another form may come lower under strain. Dipoles come from the stress less the perfect supercell's, averaged over the defect's own symmetry.", "known_error": "This kind missed its check against measurements. The main methods missed five measured migration volumes, all small, by 93% of their mean size on average. Only one was in a host with a gap, germanium, where r²SCAN has the right sign but over twice the size. No saddle's anisotropy was checked. A migration volume can depend on the supercell's size, mostly in oxides and Ge. In r²SCAN a larger supercell changed 13 of 77 migration volumes by over 10% and 0.5 Å³, with a median of 19% among those. Ten of them were among the 32 in oxides, and two among the five in Ge.", "definitions": "Strain and stress are positive in tension. The conventional cell's a lies along x and its b in the plane of x and y, and tensors are listed as xx, yy, zz, yz, xz and xy. The elastic dipole is minus the formation energy's slope in the strain, with the atoms' chemical potentials fixed. The relaxation volume is that energy's slope in the pressure, where 1 Å³ is 6.24 meV/GPa. It's the crystal's change of volume at a fixed number of sites. An atom's listed neighbours are only its nearest, and may leave out bonds that are over about a tenth longer. The barrier is the saddle's energy over the lowest form's, which needn't lie beside it, and leaves out the defect's formation. The migration dipole is the saddle's less the mean over the lowest form's orientations, and a positive migration volume means that pressure raises the barrier. Under biaxial strain the crystal is a film on the named plane with a free face, and under uniaxial stress a bar along the named direction with free sides, both by linear elasticity. Slopes are for the printed orientation under each equivalent plane or direction. The series takes at each sign the one that lowers the energy most, as if the defect could turn, and does so for the form and the saddle separately, so it gives the easiest copy of this hop, which needn't be enough for long-range travel. The barrier's slopes hold only while a strain splits the lowest form's orientations by less than kT.", "notes": ["This host's stress is far from linear in a strain of 1%, so its elastic constants, and the volumes and slopes that rest on them, are rough.", "Another saddle on the path lay within 0.15 eV of this one, and could become the highest under strain.", "Another path's top lay within 0.15 eV of this saddle, and could come lower under strain.", "This charge needn't be the stable one at a given Fermi level.", "All the methods share a supercell and k-point that needn't have the host's symmetry. Where an unpaired electron has nearly equal orbitals to choose from, that can pick one or turn the dipole.", "The series has no value for the lowest form at a biaxial strain of -2%, a biaxial strain of -1% and a uniaxial strain of -1%, since the whole supercell distorted, so the strained host may not be stable around it.", "In r²SCAN even the far atoms around the saddle moved by a mean 0.17 Å, so its dipole probably depends on the supercell.", "The series has no value for the saddle at a biaxial strain of -2%, since its run didn't finish.", "The series has no value for the saddle at a biaxial strain of +2%, a uniaxial strain of -1% and a uniaxial strain of +1%, since the whole supercell distorted, so the strained host may not be stable around it."], "host_crystal": {"space_group": "R-3c", "a_b_c_Å": {"r²SCAN": [5.369, 5.369, 13.111], "HSE06": [5.359, 5.359, 13.07], "PBEsol": [5.354, 5.354, 13.05]}, "volume_per_atom_Å3": {"r²SCAN": 10.91, "HSE06": 10.83, "PBEsol": 10.8}, "bulk_modulus_GPa": {"r²SCAN": 200, "HSE06": 200, "PBEsol": 195}, "elastic_constants_in_r²SCAN_GPa": {"C11": 335, "C12": 164, "C13": 95, "C14": 47, "C24": -47, "C33": 427, "C44": 114, "C56": 47, "C66": 86}, "band_gap_eV": {"r²SCAN": 4.39, "HSE06": 5.46, "PBEsol": 3.94}, "gap_under_pressure_meV_per_GPa": {"r²SCAN": -5.9, "HSE06": -9.1, "PBEsol": -7.3}}, "lowest_form": {"charge": 0, "net_spin_μB": 1, "structure_in_r²SCAN": {"point_group_within_0.04_Å": "-1", "in_words": "One Co lies between the sites, with 4 O at 2.03 to 2.04 Å, 2 La at 2.27 Å and 4 Al at 2.70 to 2.71 Å. The host's other largest moves are La by 0.37 Å and La by 0.37 Å. The largest moments, in μB, are 0.95 on Co.", "nearest_atoms_Å": ["Co 0.00 0.00 0.00", "O -0.08 -1.61 -1.23", "O 0.08 1.61 1.23", "O 1.52 0.79 -1.11", "O -1.52 -0.79 1.11", "La -1.60 0.94 -1.30", "La 1.60 -0.94 1.30", "Al 1.35 -0.78 -2.20", "Al -1.35 0.78 2.20", "Al 1.35 2.35 0.00", "Al -1.35 -2.35 0.00"]}, "Bader_charges_and_volumes_in_r²SCAN": "Co +0.46 e and 8.8 Å³; the perfect host's Al +2.60 e and 3.0 Å³; the perfect host's La +2.14 e and 16.6 Å³; the perfect host's O -1.58 e and 11.6 Å³", "elastic_dipole_eV": {"r²SCAN": [13.6, 13.8, 19.7, -1.4, 3.4, 1.2], "HSE06": [12.5, 13.9, 20.9, -1.4, 3.6, 2.3], "PBEsol": [11.2, 13.5, 20.2, -0.9, 3.2, 2.8]}, "relaxation_volume_Å3": {"r²SCAN": 12.5, "HSE06": 12.5, "PBEsol": 12.2}}, "saddle": {"charge": 0, "net_spin_μB": 1, "structure_in_r²SCAN": {"point_group_within_0.04_Å": "1", "in_words": "One Co lies between the sites, with 2 O at 1.87 to 1.91 Å, 1 La at 2.08 Å, 1 O at 2.15 Å, 1 Al at 2.18 Å and 1 La at 2.77 Å. One O has 1 Al at 1.86 Å, 1 Co at 1.87 Å and 2 La at 2.36 to 2.38 Å, and lies 0.72 Å from a site of O, which in the perfect crystal has 6 neighbours at a mean 2.42 Å. The host's other largest moves are O by 0.51 Å, O by 0.44 Å, La by 0.42 Å and O by 0.39 Å. The largest moments, in μB, are 0.92 on Co.", "nearest_atoms_Å": ["O -0.47 0.63 0.50", "Co 0.47 -0.63 -0.50", "Al -1.73 -0.52 1.24", "O 0.88 -0.46 -2.35", "La 1.14 -2.46 0.25", "O 2.37 0.29 -0.08", "Al 1.12 1.35 -1.12", "La 1.01 1.01 2.29", "La -1.72 2.62 0.10", "O -1.99 0.95 2.45", "O 1.25 2.71 0.02", "La -1.72 -0.52 -2.17"]}, "Bader_charges_and_volumes_in_r²SCAN": "Co +0.34 e and 9.8 Å³; O -1.45 e and 10.4 Å³", "elastic_dipole_eV": {"r²SCAN": [17.2, 19.0, 31.4, -2.6, -0.9, -2.9], "HSE06": [17.5, 15.7, 33.3, -2.0, -0.5, -3.0], "PBEsol": [17.4, 15.6, 30.9, -3.5, -0.4, -2.5]}, "relaxation_volume_Å3": {"r²SCAN": 17.9, "HSE06": 17.5, "PBEsol": 17.3}}, "hop": {"largest_moves_between_its_ends": "Co by (1.3, 0.7, 0.4) Å", "barrier_eV": {"r²SCAN": 1.46, "HSE06": 1.41, "PBEsol": 1.4}, "migration_dipole_eV": {"r²SCAN": [3.5, 5.3, 11.8, -2.6, -0.9, -2.9], "HSE06": [4.3, 2.4, 12.5, -2.0, -0.5, -3.0], "PBEsol": [5.0, 3.3, 10.7, -3.5, -0.4, -2.5]}, "migration_volume_Å3": {"r²SCAN": 5.4, "HSE06": 5.0, "PBEsol": 5.1}, "slopes_of_the_barrier": {"meV_per_%_of_biaxial_strain": {"(0 0 1)": {"r²SCAN": -36, "HSE06": -11, "PBEsol": -32}}, "meV_per_%_of_strain_under_uniaxial_stress": {"[1 0 0]": {"r²SCAN": -11, "HSE06": -30, "PBEsol": -52}, "[1 1 0]": {"r²SCAN": 28, "HSE06": 49, "PBEsol": 54}, "[0 1 0]": {"r²SCAN": -41, "HSE06": -27, "PBEsol": -14}}}, "classical_rates_with_an_assumed_prefactor_of_1e13_per_s": {"at_400_°C": {"log10_of_hops_per_s": {"r²SCAN": 2.0, "HSE06": 2.4, "PBEsol": 2.5}, "factor_at_1_GPa_of_pressure": {"r²SCAN": 0.56, "HSE06": 0.58, "PBEsol": 0.58}, "range_of_the_methods_in_decades": 0.5}}}, "agreement_of_the_methods": "Each of the defect's volumes and slopes has 3 methods. Of the 7 that aren't close to zero, they agree on every sign, and their range is a median 49% of the largest size.", "series_in_r²SCAN": {"hydrostatic_pressure": {"volume_change_%": [-1.5, 0.0, 1.5], "pressure_GPa": [3.11, 0.0, -2.89], "lowest_form": {"change_in_formation_energy_meV": [240, 0, -228], "mean_distance_from_Co_to_its_4_nearest_O_Å": [2.024, 2.032, 2.04]}, "saddle": {"change_in_formation_energy_meV": [342, 0, -329], "mean_distance_from_Co_to_its_2_nearest_O_Å": [1.882, 1.888, 1.893]}, "barrier_eV": [1.566, 1.464, 1.363]}, "biaxial_strain_on_(0 0 1)": {"strain_%": [-2.0, -1.0, 0.0, 1.0, 2.0], "stress_GPa": [-9.87, -4.75, 0.0, 4.41, 8.51], "volume_change_per_unit_strain": 1.56, "lowest_form": {"change_in_formation_energy_meV": [null, null, 0, -191, -387], "mean_distance_from_Co_to_its_4_nearest_O_Å": [null, null, 2.032, 2.041, 2.05]}, "saddle": {"change_in_formation_energy_meV": [null, 227, 0, -247, null], "mean_distance_from_Co_to_its_2_nearest_O_Å": [null, 1.881, 1.888, 1.896, null]}, "barrier_eV": [null, null, 1.464, 1.408, null]}, "uniaxial_stress_along_[1 0 0]_unless_another_is_named": {"strain_%": [-1.0, 0.0, 1.0], "stress_GPa": [-2.92, 0.0, 3.09], "volume_change_per_unit_strain": 0.35, "lowest_form": {"change_in_formation_energy_meV": [null, 0, -33], "mean_distance_from_Co_to_its_4_nearest_O_Å": [null, 2.032, 2.033]}, "saddle": {"change_in_formation_energy_meV": [null, 0, null], "mean_distance_from_Co_to_its_2_nearest_O_Å": [null, 1.888, null]}, "barrier_eV": [null, 1.464, null]}}, "run_times": ["r²SCAN relaxation and search for lower states of the perfect supercell, in the DFT code (160 atoms): 339 s on 8 vCPUs (AMD EPYC).", "r²SCAN relaxation and search for lower states, in the DFT code (161 atoms): 678 s on 8 vCPUs (Intel Xeon 6975P-C).", "r²SCAN relaxations and searches for lower states under strain of the perfect supercell, in the DFT code, 5 runs (160 atoms): 477 to 950 s each on 8 vCPUs (AMD EPYC).", "r²SCAN relaxations and searches for lower states under strain, in the DFT code (161 atoms): 4,552 s on 8 vCPUs (Intel Xeon 6975P-C).", "r²SCAN saddle search and search for lower states, in the DFT code (161 atoms): 5,162 s on 8 vCPUs (AMD EPYC 9755).", "r²SCAN saddle searches and searches for lower states under strain, in the DFT code (161 atoms): 15,114 s on 8 vCPUs (AMD EPYC 9755).", "HSE06 relaxation and search for lower states of the perfect supercell, in the DFT code (160 atoms): 37 s on one H200.", "HSE06 relaxation and search for lower states, in the DFT code (161 atoms): 48 s on one H100.", "HSE06 saddle search and search for lower states, in the DFT code (161 atoms): 80 s on one H100.", "PBEsol relaxation and search for lower states of the perfect supercell, in the DFT code (160 atoms): 165 s on 8 vCPUs (AMD EPYC).", "PBEsol relaxation and search for lower states, in the DFT code (161 atoms): 581 s on 8 vCPUs (AMD EPYC 9755).", "PBEsol saddle search and search for lower states, in the DFT code (161 atoms): 403 s on 8 vCPUs (AMD EPYC 9755)."]}